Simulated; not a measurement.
{"formula": "ScF3", "space_group": "Pm-3m", "property": "relaxed structure and ground state", "method": {"name": "vdW-DF-cx", "program": "VASP 6.6.1", "in_general": "The crystal is relaxed with density functional theory in VASP, a plane-wave PAW code, using vdW-DF-cx, a nonlocal van der Waals functional, with spin. DFT starts from a learned potential's guess (PET-MAD or PET-OMat) where that lies near the starting structure, and from the starting structure too where the guess goes far. A few collinear magnetic orders are tried wherever a moment survives, and the relaxation keeps the starting symmetry unless such an order lowers it. All this is at 0 K, for perfectly ordered crystals, without zero-point energy, spin–orbit coupling or a Hubbard U. VASP gives the energies, forces and stresses, and our own optimiser moves the atoms and the cell, with the stress corrected for the finite cutoff."}, "values": {"volume_Å3_per_atom": 16.44, "density_g_per_cm3": 2.57, "formation_energy_eV_per_atom": -4.018, "band_gap_eV": 6.25, "least_direct_gap_eV": 6.78, "magnetic_order": "none"}, "structure": {"cell": {"a": 4.036}, "sites": [["Sc", "1a", 0, 0, 0], ["F", "3d", 0.5, 0, 0]], "relaxed_in": "vdW-DF-cx", "starting_structure": "a measured one from the Crystallography Open Database", "before_relaxation": {"space_group": "Pm-3m", "cell": {"a": 4.012}, "sites": [["Sc", "1a", 0, 0, 0], ["F", "3d", 0.5, 0, 0]]}}, "measured": ["Measured at 300 K: a = 4.012 Å (Hu et al., Journal of the American Chemical Society, 2014; COD 4127282). The relaxed volume is 1.8% larger."], "notes_on_the_results": {"notes": ["Relaxed ScF₃: space group Pm-3m, 4 atoms in the primitive cell, 16.44 Å³ per atom, 2.57 g/cm³", "Neighbours: Sc has 6 F at 2.02 Å [ScF₆ octahedron]. F has 2 Sc at 2.02 Å (180° apart).", "Formation energy: −4.018 eV per atom, from hcp Sc (space group P6_3/mmc) and F₂ molecules.", "Magnetism: no moments survive from a start with parallel spins.", "Band gap (vdW-DF-cx): 6.25 eV, indirect, from R to Γ. The least direct gap is 6.78 eV, at Γ."]}, "run_times": {"this_calculation": ["VASP, vdW-DF-cx single point, 2 runs (4 atoms): 21 s (5×5×5 k-mesh, spin-polarised, light settings) and 23 s (500 k-points) on 16 vCPUs (AMD EPYC).", "The learned potential PET-OMat, finite-difference Hessian to precondition DFT's relaxation (4 atoms): 9 s on 4 vCPUs (Intel Xeon).", "VASP, vdW-DF-cx relaxation (4 atoms, 5×5×5 k-mesh, 3 steps): 28 s on 16 vCPUs (AMD EPYC).", "VASP, vdW-DF-cx single point with band energies (4 atoms, 128 k-points, bands at 49 k-points): 27 s on 16 vCPUs (Intel Xeon).", "Together these used 27 vCPU-minutes."]}}